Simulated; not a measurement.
{"formula": "Sr3CuRhO6", "space_group": "C2/c", "property": "magnetic ground state among collinear orders", "method": {"name": "r²SCAN", "program": "dft", "known_error": "On insulators without a U in our tests, it told rightly whether a magnet has a net moment or is an antiferromagnet in 124 of 135, missed measured ordered moments by 0.4 μB on average, and gave an order to 9 of 22 that really have none. Its competing phases and elements may have used one too. Put on one zero, their energies agreed within 0.13 meV per atom in nine of ten, but about one magnetic run in fifty ended in another state."}, "notes": ["The moments are spins alone, and a site's is that within a sphere whose radius is about 0.4 of its atom's shortest bond. That holds only a third to three quarters of a 4d or 5d ion's spin.", "A label such as O1 counts that element's sites, in the structure's order."], "caution": "Some of these results are doubtful; see the notes after them.", "values": {"magnetic_order": "ferrimagnetic", "kind_of_order_is_decided_in_this_method": true, "net_moment_μB_per_formula_unit": 0.0, "site_moments_μB": {"Cu": 0.59, "Rh": -0.49, "O1": 0.05, "O2": -0.11, "O3": 0.08}, "list_of_orders": [{"order": "the ground state's order (spins opposed in all of the Cu–Rh pairs at 2.87 Å, none of the Cu–Cu pairs at 4.97 Å and none of the Rh–Rh pairs at 5.61 Å)", "energy_meV_per_magnetic_atom": -10.3}, {"order": "spins opposed in all of the Cu–Rh pairs at 2.87 Å, half of the Cu–Cu pairs at 4.97 Å and none of the Rh–Rh pairs at 5.61 Å", "energy_meV_per_magnetic_atom": -9.4}, {"order": "spins opposed in all of the Cu–Rh pairs at 2.87 Å, all of the Cu–Cu pairs at 4.97 Å and none of the Rh–Rh pairs at 5.61 Å", "energy_meV_per_magnetic_atom": -7.9}, {"order": "parallel spins", "energy_meV_per_magnetic_atom": 0}]}, "structure": {"cell": {"a": 9.214, "b": 9.7, "c": 6.709, "beta": 91.97}, "sites": [["Sr", "4e", 0, 0.1044, 0.25], ["Sr", "8f", 0.1869, 0.4249, 0.3759], ["Cu", "4e", 0, 0.6907, 0.25], ["Rh", "4c", 0.25, 0.25, 0], ["O", "8f", 0.0574, 0.3403, 0.0355], ["O", "8f", 0.1447, 0.0766, 0.9295], ["O", "8f", 0.211, 0.3167, 0.7139]], "relaxed_in": "r²SCAN", "starting_structure": "a calculated one from the Materials Project"}, "ground_state": {"method": "r²SCAN", "program": "dft", "energy_above_hull_meV_per_atom": 0}, "notes_on_the_results": {"notes": ["By their coarse meshes of k-points, the list's energies can be several meV off.", "Spins are opposed in all of the Cu–Rh pairs at 2.86 Å.", "This is the lowest state found from 11 collinear starts. The list's distances and energies, per Cu or Rh atom, are from rougher runs with fewer k-points, on the structure relaxed from parallel spins. With the two compared states relaxed and with the full k-points, this state lies 12.1 meV per Cu or Rh atom below parallel spins. The list leaves out further states, from −5.7 up.", "Without a U, the gap in r²SCAN of a compound with moments on an open d shell can be several times too narrow.", "The ground state leaves out spin–orbit coupling, which is strong on Rh, and can change or remove the moments, and with them the order and any gap."]}}